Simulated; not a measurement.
{"formula": "Ga2NpF6", "space_group": "P-3m1", "property": "Mössbauer parameters", "of": {"nucleus": "237Np"}, "method": {"name": "r²SCAN+rVV10", "program": "dft", "known_error": "In our tests its isomer shifts missed 6 measured ones by 6 mm/s on average, of a range of 92."}, "notes": ["The parameters are for atoms at rest. They are calculated with harder PAW data than usual. Velocities are for the γ ray of 59.54 keV. The coupling is eQVzz, for the ground level's tabulated quadrupole moment Q of +3886 mb (Stone, IAEA, INDC(NDS)-0833, 2021).", "The isomer shift is against NpAl₂, from the density at the nucleus by a straight line that is fitted to the measured shifts of 6 sites. So few sites, of which only one is in a metal, make the known error itself unsure. The one of Np(VI) was missed by 16 mm/s when it was left out of the fit. We haven't compared this nucleus's calculated couplings with measured ones.", "Spin–orbit coupling is left out, which can move the gradients at and beside Np. In our tests it moved some heavy elements' by next to nothing, and Bi's in Bi₂Se₃ by over half.", "The gradients are those of the magnetic state, whose order, uneven filling of the orbitals or slight distortion can give a site a gradient or an asymmetry that the structure's symmetry forbids.", "The remaining notes are on the crystal's structure and ground state.", "A partly filled 5f shell has several states in r²SCAN, and a calculation can end in one that is up to 0.1 eV per atom above the lowest, with another gap and another ranking of the magnetic orders.", "The ground state's moments on neptunium are the spins alone, without the orbital moments that spin–orbit coupling brings. The real moments on neptunium, and their order, may be quite different, or they may vanish.", "r²SCAN puts the filled 5f levels of neptunium too high and the empty ones too low, so the real gap may be much wider than r²SCAN's, as it was by 1.5 to 2 eV in our tests of three dioxides. Spin–orbit coupling, which is left out, splits the 5f bands of neptunium, and may change the band gap markedly.", "r²SCAN+rVV10 can choose the wrong magnetic order, or give one to a crystal that really has none."], "values": {"sites": {"Np": {"isomer_shift_mm_per_s": -2, "quadrupole_coupling_mm_per_s": null}}}, "structure": {"cell": {"a": 5.827, "c": 6.071}, "sites": [["Ga", "2d", "1/3", "2/3", 0.4324], ["Np", "1a", 0, 0, 0], ["F", "6i", 0.1744, 0.8256, 0.2101]], "relaxed_in": "r²SCAN+rVV10", "starting_structure": "a calculated one from the Alexandria database"}, "ground_state": {"method": "r²SCAN+rVV10", "program": "dft", "energy_above_hull_meV_per_atom": 288, "magnetic_order": "antiferromagnetic"}, "notes_on_the_results": {"notes": ["At Np the calculation gives a quadrupole coupling eQVzz of −12.95 mm/s, from Vzz = −6.62 along c and η = 0, with Vzz in 10²¹ V/m².", "No quadrupole coupling is given as a value, since the f shell may be partly filled, and this calculation can't be relied on for which of its orbitals are filled.", "No hyperfine field is given, since at Np it usually comes mostly from the 5f electrons' orbital moment, which needs spin–orbit coupling."]}, "run_times": {"this_property": ["r²SCAN+rVV10 single point with electric field gradients (18 atoms, 144 k-points, spin-polarised, 800 eV cutoff): 79 s on 16 vCPUs (AMD EPYC)."]}}